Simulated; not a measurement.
{"formula": "Fr2TaOCl5", "space_group": "I4mm", "property": "spin–orbit splittings at the band edges", "method": {"name": "r²SCAN with spin–orbit coupling", "program": "dft", "known_error": "In our tests on 11 semiconductors with no atom heavier than tellurium, r²SCAN's split-off energies were typically 5% under the measured ones (in Carrier and Wei, arXiv:cond-mat/0403409), while its gaps are usually too narrow, and its spin splittings have had only one test against measurement (Sakano et al., arXiv:1205.3005)."}, "notes": ["The bands, and so the gap, were made self-consistent with spin–orbit coupling, with no atom moved.", "Coordinates of k are in the reciprocal axes of the conventional cell.", "The remaining notes are on the crystal's structure and ground state.", "Nearly all the compounds of Fr from which the hull is built are copies of like elements' compounds, so a missing competing phase is likelier than usual.", "The gap of a halide in r²SCAN+rVV10 is typically 25 to 35% too narrow, by our tests."], "caution": "Some of these results are doubtful; see the notes after them.", "values": {"r²SCAN_gap_without_the_coupling_eV": 3.12, "r²SCAN_gap_with_the_coupling_eV": 3.05, "valence_top_at": "Γ", "conduction_bottom_at": "zone-boundary point k = (0, 0, 1)", "valence_spin_splitting_meV": 0, "valence_spin_splitting_coefficient_α_eV_Å": "under 0.05", "conduction_spin_splitting_meV": 0, "conduction_spin_splitting_coefficient_α_eV_Å": "under 0.05"}, "structure": {"cell": {"a": 7.059, "c": 10.868}, "sites": [["Fr", "4b", 0, 0.5, 0], ["Ta", "2a", 0, 0, 0.2298], ["O", "2a", 0, 0, 0.0697], ["Cl", "2a", 0, 0, 0.4729], ["Cl", "8c", 0.2403, 0.2403, 0.2504]], "relaxed_in": "r²SCAN+rVV10", "starting_structure": "a guess, made by putting other elements into another crystal's structure, with its cell estimated from like compounds, by learned potentials and a fit to DFT's volumes"}, "ground_state": {"method": "r²SCAN+rVV10", "program": "dft", "energy_above_hull_meV_per_atom": 0, "magnetic_order": "none"}, "notes_on_the_results": {"notes": ["Without the coupling, the valence edge at Γ has three levels within 220 meV. With it, the second pair of levels there lies 63 meV lower than the first, and the third 316 meV lower. The closest fit to one threefold level has a split-off energy of 185 meV. That doesn't count as a value, since without the coupling another level lies only 77 meV beyond them, and may be among those pairs.", "Without the coupling, the conduction edge isn't a threefold level that lies clear of the other bands, so it gets no split-off energy.", "Spins at the valence edge: the band's two branches lie within 1 meV of each other. Near Γ they have no splitting that is linear in k, or one with a coefficient under 0.05 eV Å. The fit gives about 0.044, which is too small to be resolved here.", "Spins at the conduction edge: the band's two branches lie within 1 meV of each other. Near the zone-boundary point k = (0, 0, 1) they have no splitting that is linear in k, or one with a coefficient under 0.05 eV Å. The fit gives about 0.007, which is too small to be resolved here."]}, "run_times": {"this_property": ["r²SCAN single point, 2 runs (9 atoms): 21 s (75 k-points) and 30 s (144 k-points) on 4 vCPUs (Intel Xeon).", "r²SCAN single point with band energies, 2 runs (9 atoms, 75 k-points): 23 s (bands at 42 k-points) and 37 s (bands at 19 k-points) on 4 vCPUs (Intel Xeon).", "r²SCAN+SOC single point with band energies (9 atoms, 75 k-points, with a search for the band edges over many further k-points): 1.8 min on 16 vCPUs (Intel Xeon).", "Together these used 36 vCPU-minutes."]}}